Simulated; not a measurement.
{"formula": "SrAg2MgF6", "space_group": "P2_1/c", "property": "elastic stiffness", "method": {"name": "r²SCAN, from the stresses under strains of about 1% with the atoms relaxed, at 0 K", "program": "dft", "known_error": "In our tests of r²SCAN on semiconductors and insulators without moments, the bulk modulus was typically 6% from the measured one (167 crystals), and the shear modulus 4%, mostly too high (57)."}, "notes": ["The constants are the independent ones, in Voigt's notation, with x along a and y in the plane of a and b.", "The first three moduli are a polycrystal's, as Hill's means of Reuss's and Voigt's bounds, and they give the sound speeds and the Debye temperature. The hydrostatic bulk modulus is a single crystal's, in the limit of zero pressure. The minimum conductivity is Cahill's estimate of what vibrations alone would carry in the same solid fully disordered, at high temperature, and isn't the crystal's.", "An elastically stable crystal can still have unstable vibrations.", "The remaining notes are on the crystal's structure and ground state.", "r²SCAN puts Cu's and Ag's filled d levels too high, so such a compound's gap is typically 1 to 2 eV too narrow, and can close."], "values": {"bulk_modulus_GPa": 74.5, "shear_modulus_GPa": 21.6, "young_modulus_GPa": 59.2, "poisson_ratio": 0.37, "elastically_stable": true, "elastic_constants_GPa": {"C11": 98.7, "C12": 70.3, "C13": 52.5, "C22": 114, "C23": 53.3, "C33": 108, "C44": 23.3, "C55": 16.0, "C66": 28.5, "C15": 1.8, "C25": 7.1, "C35": -8.4, "C46": 6.3}, "density_g_per_cm3": 5.12, "hydrostatic_bulk_modulus_GPa": 74.1, "bulk_modulus_bounds_GPa": [74.1, 74.8], "shear_modulus_bounds_GPa": [20.0, 23.2], "universal_anisotropy_index": 0.81, "bulk_over_shear_modulus": 3.44, "young_moduli_along_x_y_z_GPa": [50.8, 57.2, 68.7], "linear_compressibilities_along_x_y_z_per_TPa": [5.09, 3.08, 5.33], "longitudinal_sound_speed_km_per_s": 4.49, "transverse_sound_speed_km_per_s": 2.06, "mean_sound_speed_km_per_s": 2.32, "debye_temperature_K": 284, "minimum_lattice_thermal_conductivity_W_per_m_K": 0.81}, "structure": {"cell": {"a": 5.778, "b": 5.971, "c": 10.028, "beta": 124.09}, "sites": [["Ag", "4e", 0.2703, 0.0556, 0.7509], ["Sr", "2a", 0, 0, 0], ["Mg", "2d", 0.5, 0, 0.5], ["F", "4e", 0.1578, 0.0559, 0.2779], ["F", "4e", 0.2839, 0.6774, 0.0599], ["F", "4e", 0.4027, 0.2238, 0.0712]], "relaxed_in": "r²SCAN", "starting_structure": "a calculated one from the Alexandria database"}, "ground_state": {"method": "r²SCAN", "program": "dft", "energy_above_hull_meV_per_atom": 65, "magnetic_order": "none"}, "run_times": {"this_property": ["r²SCAN relaxation in a fixed cell for the elastic constants, 9 runs (20 atoms, 72 k-points): from 10 s (3 steps) to 26 s (5 steps) on 16 vCPUs (AMD EPYC), summing to 2.5 min."]}}